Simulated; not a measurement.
{"material": "amorphous Y₀.₆Ga₀.₄O₁.₅ on Ge", "family": "amorphous insulators on silicon, germanium and other cubic channels", "design": {"channel": "Ge", "host": "Y", "guest": "Ga", "share": 0.4, "nitrogen": 0}, "what": "one periodic stack of amorphous Y₀.₆Ga₀.₄O₁.₅ and Ge(001), with two interfaces", "formula": "Ga21Y31Ge88O94", "method": "A stack is periodic, with two abrupt interfaces on Ge(001), and has no native oxide, interlayer, hydrogen or fixed charge. The insulator has just enough extra anions to take the electrons of the faces' cut bonds. The insulator was melted and quenched between the faces by the learned potential PET-MAD, with every mass set to 25 u, under restraints that keep the channel whole, its back bonds free of anions, the anions apart and the film unpolarised. Then r²SCAN relaxed it for up to about eight steps at one k-point, with the channel's inner planes held, and lined up the two sides by the potentials at their atoms. The insulator's edges are medians over 6 cells of the glass alone, which PET-MAD quenched and r²SCAN relaxed. They are from PBE0 with 1/ε∞ of exact exchange, in one snapshot of PET-MAD's zero-point and 300 K vibrations. The channel's edges are HSE06's at r²SCAN's lattice, with the valence edge raised as spin–orbit coupling raises r²SCAN's. The code is our DFT code, but for the channel's lattice and spin–orbit shift and the glass's ε∞, which are VASP's.", "check_against_measurements": {"summary": "This method failed its check, against internal photoemission from one group on 12 channels and photoemission from seven groups on silicon. Between channels, a change in the insulator's conduction edge over the channel's valence edge was 0.68 eV off (root mean square), where 0.5 was allowed and predicting no change gives 0.70. A change of insulator was 0.69 eV off for electrons, against 0.64, and 0.87 for holes, against 0.92. Without silica, both were about twice as far off as predicting no change. Against internal photoemission, the conduction edges of insulators other than silica lay 0.5 eV too low on silicon, on average, and 0.5 eV too high on germanium. Barriers for holes were 0.7 eV too high on average, and Al₂O₃'s and HfO₂'s on silicon 0.9 to 2.3 eV too high. Nine of the alloy channels weren't compared, SiGe among them. The channel's gap, which the barrier for electrons subtracts, is unchecked, as are the density, the permittivity and the bonds.", "properties": {}}, "caveats": ["The potential feels no long-range field, and it sets where the ions near the interface end up, and so the interface's dipole. Melting eight pairs again in r²SCAN moved their mean barriers by up to 0.7 eV, and the standard errors leave that out.", "A stack has a gap if r²SCAN gives it over 0.3 eV at its one k-point. The others are averaged in, and the mean is unsound if they are the majority.", "By our own rule, a cell is partly crystallised if its cations' strongest Bragg peak is over half a perfect crystal's. Glassy ones have 0.15 to 0.4 of it, and some lie between.", "The hybrid's gaps of these glasses can miss those of real films by about 2 eV either way. Silica's is 9.9 eV against a measured 8.9 (Afanas'ev and Stesmans, 2000)."], "this_stack": {"electron_barrier_ev": 2.077, "hole_barrier_ev": 2.786, "r2scan_gap_at_one_k_point_ev": 0.546}, "mean_of_all_stacks": {"electron_barrier_ev": 1.95, "hole_barrier_ev": 2.913, "percent_with_a_gap": 100.0}, "partly_crystallised": false, "strongest_bragg_peak_of_the_cations": 0.236, "mean_atom_of_the_channel_faces": {"bonds_to_insulator_anions": 2.0, "bonds_to_insulator_cations": 0.0, "bonds_along_the_face": 0.0, "share_with_under_four_bonds": 0.062}, "largest_force_left_ev_angstrom": 0.039, "quench_ps": 13.8, "structure_from_learned_potential": {"lattice_angstrom": [[11.361, 0.0, 0.0], [0.0, 11.361, 0.0], [0.0, 0.0, 32.714]], "sites_fractional": [["Ge", 0.0247, 0.0242, 0.4344], ["Ge", 0.2373, 0.2423, 0.4478], ["Ge", 0.9868, 0.4622, 0.4334], ["Ge", 0.234, 0.7429, 0.4334], ["Ge", 0.5318, 0.0206, 0.4356], ["Ge", 0.7678, 0.2469, 0.4383], ["Ge", 0.5231, 0.5071, 0.4404], ["Ge", 0.718, 0.7411, 0.4377], ["Ge", 0.1323, 0.3595, 0.3904], ["Ge", 0.3752, 0.1341, 0.3966], ["Ge", 0.1306, 0.8832, 0.3896], ["Ge", 0.3699, 0.6117, 0.3945], ["Ge", 0.6324, 0.3693, 0.3943], ["Ge", 0.8813, 0.126, 0.3898], ["Ge", 0.6199, 0.8741, 0.3892], ["Ge", 0.8783, 0.6262, 0.3979], ["Ge", 0.0001, 0.25, 0.3461], ["Ge", 0.2587, 0.0061, 0.3486], ["Ge", 0.9982, 0.7528, 0.3503], ["Ge", 0.2472, 0.4954, 0.3483], ["Ge", 0.4998, 0.2515, 0.35], ["Ge", 0.7515, 0.9993, 0.3483], ["Ge", 0.493, 0.7432, 0.349], ["Ge", 0.7531, 0.503, 0.3505], ["Ge", 0.125, 0.125, 0.3039], ["Ge", 0.375, 0.375, 0.3039], ["Ge", 0.125, 0.625, 0.3039], ["Ge", 0.375, 0.875, 0.3039], ["Ge", 0.625, 0.125, 0.3039], ["Ge", 0.875, 0.375, 0.3039], ["Ge", 0.625, 0.625, 0.3039], ["Ge", 0.875, 0.875, 0.3039], ["Ge", 0.0, 0.0, 0.2605], ["Ge", 0.25, 0.25, 0.2605], ["Ge", 0.0, 0.5, 0.2605], ["Ge", 0.25, 0.75, 0.2605], ["Ge", 0.5, 0.0, 0.2605], ["Ge", 0.75, 0.25, 0.2605], ["Ge", 0.5, 0.5, 0.2605], ["Ge", 0.75, 0.75, 0.2605], ["Ge", 0.125, 0.375, 0.217], ["Ge", 0.375, 0.125, 0.217], ["Ge", 0.125, 0.875, 0.217], ["Ge", 0.375, 0.625, 0.217], ["Ge", 0.625, 0.375, 0.217], ["Ge", 0.875, 0.125, 0.217], ["Ge", 0.625, 0.875, 0.217], ["Ge", 0.875, 0.625, 0.217], ["Ge", 0.0, 0.25, 0.1736], ["Ge", 0.25, 0.0, 0.1736], ["Ge", 0.0, 0.75, 0.1736], ["Ge", 0.25, 0.5, 0.1736], ["Ge", 0.5, 0.25, 0.1736], ["Ge", 0.75, 0.0, 0.1736], ["Ge", 0.5, 0.75, 0.1736], ["Ge", 0.75, 0.5, 0.1736], ["Ge", 0.125, 0.125, 0.1302], ["Ge", 0.375, 0.375, 0.1302], ["Ge", 0.125, 0.625, 0.1302], ["Ge", 0.375, 0.875, 0.1302], ["Ge", 0.625, 0.125, 0.1302], ["Ge", 0.875, 0.375, 0.1302], ["Ge", 0.625, 0.625, 0.1302], ["Ge", 0.875, 0.875, 0.1302], ["Ge", 0.9971, 0.9995, 0.087], ["Ge", 0.2554, 0.2531, 0.0857], ["Ge", 0.0001, 0.5009, 0.0865], ["Ge", 0.2505, 0.7512, 0.0847], ["Ge", 0.4974, 0.0064, 0.0858], ["Ge", 0.7534, 0.2522, 0.0859], ["Ge", 0.4974, 0.5001, 0.0845], ["Ge", 0.753, 0.7537, 0.0866], ["Ge", 0.1289, 0.3787, 0.0439], ["Ge", 0.3868, 0.1404, 0.0395], ["Ge", 0.1232, 0.8813, 0.0432], ["Ge", 0.3725, 0.6254, 0.0387], ["Ge", 0.6353, 0.3827, 0.0422], ["Ge", 0.8862, 0.1328, 0.043], ["Ge", 0.6317, 0.8879, 0.045], ["Ge", 0.8901, 0.6405, 0.0438], ["Ge", 0.0352, 0.2327, 0.9992], ["Ge", 0.2405, 0.0207, 0.0042], ["Ge", 0.0215, 0.7476, 0.9941], ["Ge", 0.2184, 0.5207, 0.9964], ["Ge", 0.5387, 0.2477, 0.9934], ["Ge", 0.7416, 0.0314, 0.001], ["Ge", 0.5295, 0.7408, 0.0043], ["Ge", 0.7524, 0.529, 0.0036], ["O", 0.6411, 0.9421, 0.8894], ["O", 0.8284, 0.1392, 0.8424], ["O", 0.9337, 0.4674, 0.7306], ["Y", 0.7771, 0.0087, 0.5043], ["O", 0.3805, 0.1211, 0.9206], ["Ga", 0.97, 0.4843, 0.529], ["O", 0.8122, 0.8917, 0.7099], ["Y", 0.1758, 0.7669, 0.6808], ["O", 0.4843, 0.7164, 0.6358], ["O", 0.5333, 0.2169, 0.6291], ["Ga", 0.4633, 0.2404, 0.8978], ["O", 0.3655, 0.1202, 0.5564], ["Y", 0.1979, 0.073, 0.782], ["O", 0.7309, 0.8086, 0.4866], ["O", 0.2326, 0.8677, 0.7819], ["O", 0.0455, 0.4488, 0.4826], ["O", 0.0253, 0.1875, 0.8004], ["Ga", 0.5265, 0.8646, 0.6158], ["O", 0.985, 0.2961, 0.9552], ["O", 0.9111, 0.7559, 0.7836], ["O", 0.5893, 0.2016, 0.8668], ["O", 0.113, 0.6267, 0.9789], ["O", 0.8606, 0.8223, 0.8684], ["O", 0.2641, 0.4273, 0.6208], ["Y", 0.2463, 0.3496, 0.8207], ["Y", 0.7106, 0.3067, 0.8236], ["Ga", 0.6633, 0.9502, 0.7271], ["Ga", 0.0745, 0.8064, 0.7911], ["Y", 0.5563, 0.3999, 0.659], ["Ga", 0.5234, 0.6905, 0.9107], ["O", 0.4595, 0.7826, 0.872], ["Y", 0.0327, 0.2982, 0.7468], ["Y", 0.3577, 0.595, 0.6014], ["Y", 0.6266, 0.4645, 0.5438], ["O", 0.7389, 0.638, 0.7181], ["Y", 0.8403, 0.8574, 0.6411], ["O", 0.8825, 0.1092, 0.5592], ["Y", 0.0769, 0.0952, 0.6664], ["Ga", 0.9853, 0.1886, 0.8537], ["O", 0.9717, 0.9808, 0.6255], ["O", 0.6652, 0.0942, 0.4491], ["O", 0.1746, 0.5142, 0.7011], ["O", 0.3402, 0.7461, 0.7121], ["O", 0.457, 0.7797, 0.7929], ["O", 0.4332, 0.971, 0.6413], ["Y", 0.7296, 0.1072, 0.9], ["Y", 0.0497, 0.8893, 0.8825], ["O", 0.2992, 0.9222, 0.97], ["O", 0.7, 0.9712, 0.7816], ["O", 0.6747, 0.9233, 0.622], ["Ga", 0.3833, 0.8629, 0.7501], ["Y", 0.8921, 0.0471, 0.7791], ["O", 0.8005, 0.4866, 0.955], ["Ga", 0.0847, 0.5711, 0.8274], ["Y", 0.3679, 0.2701, 0.5984], ["Ga", 0.8578, 0.2607, 0.5419], ["O", 0.2346, 0.5527, 0.8592], ["O", 0.5135, 0.4529, 0.4903], ["O", 0.9654, 0.7952, 0.947], ["O", 0.1862, 0.9368, 0.6596], ["Ga", 0.4838, 0.031, 0.5355], ["O", 0.2454, 0.1593, 0.8393], ["Ga", 0.8484, 0.6931, 0.8337], ["Y", 0.889, 0.3498, 0.6294], ["O", 0.0336, 0.0793, 0.8923], ["Ga", 0.8516, 0.7439, 0.7313], ["O", 0.6942, 0.6902, 0.8167], ["O", 0.0926, 0.4393, 0.7938], ["O", 0.0305, 0.627, 0.5488], ["O", 0.0061, 0.501, 0.6339], ["O", 0.0524, 0.2948, 0.6707], ["Y", 0.945, 0.4281, 0.9092], ["Y", 0.6118, 0.8572, 0.8273], ["O", 0.1283, 0.6544, 0.7739], ["O", 0.4546, 0.55, 0.9194], ["O", 0.9751, 0.3539, 0.5639], ["O", 0.6328, 0.0971, 0.7027], ["O", 0.6479, 0.6431, 0.9901], ["O", 0.5319, 0.3181, 0.9446], ["Y", 0.6448, 0.4609, 0.9092], ["O", 0.3339, 0.6667, 0.5434], ["Y", 0.7967, 0.7072, 0.5445], ["Ga", 0.3141, 0.4878, 0.9034], ["O", 0.1483, 0.1316, 0.9784], ["O", 0.4931, 0.446, 0.596], ["Y", 0.4026, 0.9333, 0.9155], ["O", 0.1148, 0.6894, 0.4621], ["Ga", 0.7737, 0.4824, 0.7266], ["O", 0.4949, 0.5459, 0.7033], ["O", 0.3165, 0.7995, 0.4752], ["O", 0.6326, 0.0765, 0.5462], ["Y", 0.2792, 0.9842, 0.6013], ["Y", 0.335, 0.4307, 0.7299], ["Ga", 0.026, 0.6373, 0.6057], ["O", 0.7985, 0.2209, 0.4918], ["O", 0.4558, 0.8845, 0.5635], ["O", 0.5899, 0.6513, 0.4534], ["O", 0.8555, 0.884, 0.5548], ["O", 0.6012, 0.4501, 0.8459], ["O", 0.5473, 0.8432, 0.7166], ["O", 0.2299, 0.2737, 0.7563], ["O", 0.0476, 0.0848, 0.7308], ["O", 0.8762, 0.6965, 0.6102], ["Y", 0.7706, 0.8105, 0.9249], ["Y", 0.4827, 0.7537, 0.5101], ["O", 0.7388, 0.3747, 0.6827], ["Y", 0.6892, 0.1225, 0.6069], ["O", 0.0964, 0.7357, 0.8436], ["O", 0.6417, 0.1356, 0.9762], ["O", 0.7995, 0.987, 0.9538], ["O", 0.1302, 0.9193, 0.5577], ["Ga", 0.9814, 0.9766, 0.5685], ["O", 0.2354, 0.4441, 0.9503], ["O", 0.9974, 0.7151, 0.7045], ["O", 0.9474, 0.9727, 0.476], ["O", 0.3405, 0.3373, 0.8835], ["O", 0.3688, 0.0234, 0.7421], ["O", 0.8105, 0.5181, 0.5284], ["O", 0.4994, 0.9562, 0.4849], ["O", 0.0718, 0.3185, 0.8743], ["O", 0.2624, 0.1533, 0.6365], ["O", 0.5153, 0.7996, 0.9539], ["O", 0.8301, 0.219, 0.7508], ["Ga", 0.0521, 0.5749, 0.7333], ["O", 0.7919, 0.3417, 0.8854], ["O", 0.432, 0.3074, 0.6945], ["O", 0.9331, 0.5633, 0.853], ["O", 0.6873, 0.4287, 0.7695], ["O", 0.8486, 0.3882, 0.4358], ["O", 0.0353, 0.9542, 0.812], ["O", 0.1299, 0.1263, 0.4542], ["Ga", 0.7561, 0.2069, 0.7021], ["Ga", 0.1374, 0.4263, 0.6541], ["Y", 0.1961, 0.1835, 0.9042], ["Y", 0.1708, 0.7505, 0.5224], ["Y", 0.4304, 0.1131, 0.6857], ["O", 0.2461, 0.8912, 0.8808], ["O", 0.6776, 0.654, 0.9042], ["O", 0.1777, 0.685, 0.6205], ["O", 0.8347, 0.1732, 0.6542], ["Ga", 0.4903, 0.7053, 0.6927], ["O", 0.7421, 0.313, 0.5812], ["Y", 0.2965, 0.7532, 0.8362], ["O", 0.3897, 0.4657, 0.7901], ["O", 0.6119, 0.6552, 0.5501], ["Y", 0.5629, 0.5574, 0.7931]]}, "structure_after_r2scan": {"lattice_angstrom": [[11.361, 0.0, 0.0], [0.0, 11.361, 0.0], [0.0, 0.0, 32.714]], "sites_fractional": [["Ge", 0.0156, 0.0182, 0.434], ["Ge", 0.2279, 0.2351, 0.4528], ["Ge", 0.9843, 0.4591, 0.434], ["Ge", 0.2243, 0.7344, 0.4324], ["Ge", 0.5234, 0.0129, 0.434], ["Ge", 0.7599, 0.2402, 0.4368], ["Ge", 0.5149, 0.5081, 0.4375], ["Ge", 0.7143, 0.7371, 0.4367], ["Ge", 0.1361, 0.3569, 0.3915], ["Ge", 0.3675, 0.1348, 0.3962], ["Ge", 0.1272, 0.8808, 0.3895], ["Ge", 0.3651, 0.6121, 0.3924], ["Ge", 0.6264, 0.368, 0.3937], ["Ge", 0.877, 0.1219, 0.3884], ["Ge", 0.6179, 0.8709, 0.3874], ["Ge", 0.8746, 0.6233, 0.397], ["Ge", 0.0004, 0.25, 0.3473], ["Ge", 0.2559, 0.0049, 0.3487], ["Ge", 0.9968, 0.7502, 0.3499], ["Ge", 0.2443, 0.4922, 0.3474], ["Ge", 0.4966, 0.2478, 0.3496], ["Ge", 0.749, 0.9971, 0.3471], ["Ge", 0.4909, 0.7414, 0.3481], ["Ge", 0.7504, 0.5001, 0.3505], ["Ge", 0.125, 0.125, 0.3039], ["Ge", 0.375, 0.375, 0.3039], ["Ge", 0.125, 0.625, 0.3039], ["Ge", 0.375, 0.875, 0.3039], ["Ge", 0.625, 0.125, 0.3039], ["Ge", 0.875, 0.375, 0.3039], ["Ge", 0.625, 0.625, 0.3039], ["Ge", 0.875, 0.875, 0.3039], ["Ge", 0.0, 0.0, 0.2605], ["Ge", 0.25, 0.25, 0.2605], ["Ge", 0.0, 0.5, 0.2605], ["Ge", 0.25, 0.75, 0.2605], ["Ge", 0.5, 0.0, 0.2605], ["Ge", 0.75, 0.25, 0.2605], ["Ge", 0.5, 0.5, 0.2605], ["Ge", 0.75, 0.75, 0.2605], ["Ge", 0.125, 0.375, 0.217], ["Ge", 0.375, 0.125, 0.217], ["Ge", 0.125, 0.875, 0.217], ["Ge", 0.375, 0.625, 0.217], ["Ge", 0.625, 0.375, 0.217], ["Ge", 0.875, 0.125, 0.217], ["Ge", 0.625, 0.875, 0.217], ["Ge", 0.875, 0.625, 0.217], ["Ge", 0.0, 0.25, 0.1736], ["Ge", 0.25, 0.0, 0.1736], ["Ge", 0.0, 0.75, 0.1736], ["Ge", 0.25, 0.5, 0.1736], ["Ge", 0.5, 0.25, 0.1736], ["Ge", 0.75, 0.0, 0.1736], ["Ge", 0.5, 0.75, 0.1736], ["Ge", 0.75, 0.5, 0.1736], ["Ge", 0.125, 0.125, 0.1302], ["Ge", 0.375, 0.375, 0.1302], ["Ge", 0.125, 0.625, 0.1302], ["Ge", 0.375, 0.875, 0.1302], ["Ge", 0.625, 0.125, 0.1302], ["Ge", 0.875, 0.375, 0.1302], ["Ge", 0.625, 0.625, 0.1302], ["Ge", 0.875, 0.875, 0.1302], ["Ge", 0.9952, 0.0, 0.0874], ["Ge", 0.2554, 0.2515, 0.0855], ["Ge", 0.9996, 0.5001, 0.0869], ["Ge", 0.2501, 0.7496, 0.0851], ["Ge", 0.4971, 0.0055, 0.0862], ["Ge", 0.7521, 0.2525, 0.0858], ["Ge", 0.4968, 0.4991, 0.0849], ["Ge", 0.7524, 0.7526, 0.0866], ["Ge", 0.1252, 0.3756, 0.0439], ["Ge", 0.3821, 0.1324, 0.0385], ["Ge", 0.1184, 0.8773, 0.0443], ["Ge", 0.3701, 0.6206, 0.0386], ["Ge", 0.6307, 0.3802, 0.0413], ["Ge", 0.881, 0.1297, 0.0421], ["Ge", 0.6276, 0.8837, 0.0448], ["Ge", 0.8865, 0.6354, 0.0433], ["Ge", 0.0304, 0.231, 0.9989], ["Ge", 0.2324, 0.0136, 0.004], ["Ge", 0.0185, 0.7434, 0.9947], ["Ge", 0.2145, 0.5165, 0.9964], ["Ge", 0.5338, 0.2406, 0.9939], ["Ge", 0.7366, 0.0244, 0.0008], ["Ge", 0.5259, 0.7359, 0.0046], ["Ge", 0.7474, 0.5264, 0.0025], ["O", 0.6368, 0.9237, 0.8885], ["O", 0.8135, 0.1226, 0.8419], ["O", 0.9168, 0.4372, 0.73], ["Y", 0.7638, 0.9953, 0.5032], ["O", 0.3613, 0.1091, 0.9214], ["Ga", 0.9512, 0.4683, 0.5301], ["O", 0.7945, 0.8608, 0.7053], ["Y", 0.1577, 0.7355, 0.6839], ["O", 0.4629, 0.6962, 0.6334], ["O", 0.5106, 0.1965, 0.6272], ["Ga", 0.4471, 0.2261, 0.8988], ["O", 0.3474, 0.0947, 0.5551], ["Y", 0.1851, 0.0531, 0.783], ["O", 0.7315, 0.796, 0.4861], ["O", 0.22, 0.8491, 0.7821], ["O", 0.0331, 0.4405, 0.484], ["O", 0.0097, 0.1685, 0.7994], ["Ga", 0.5121, 0.8408, 0.6131], ["O", 0.9916, 0.2876, 0.9521], ["O", 0.8957, 0.7455, 0.782], ["O", 0.5721, 0.1826, 0.8678], ["O", 0.1173, 0.6296, 0.9796], ["O", 0.8529, 0.8006, 0.8688], ["O", 0.2431, 0.401, 0.6204], ["Y", 0.231, 0.3319, 0.8199], ["Y", 0.6917, 0.2865, 0.8252], ["Ga", 0.65, 0.9217, 0.7252], ["Ga", 0.0605, 0.7902, 0.791], ["Y", 0.5391, 0.3762, 0.6573], ["Ga", 0.5093, 0.6817, 0.9112], ["O", 0.4461, 0.772, 0.8718], ["Y", 0.0177, 0.2706, 0.7445], ["Y", 0.336, 0.5696, 0.6022], ["Y", 0.6082, 0.4499, 0.5431], ["O", 0.7189, 0.6081, 0.7234], ["Y", 0.8311, 0.8569, 0.6367], ["O", 0.8715, 0.0927, 0.5534], ["Y", 0.0762, 0.0683, 0.6673], ["Ga", 0.9718, 0.1704, 0.8527], ["O", 0.9728, 0.9753, 0.6212], ["O", 0.6567, 0.0863, 0.4466], ["O", 0.157, 0.4872, 0.701], ["O", 0.3252, 0.72, 0.7129], ["O", 0.4455, 0.7594, 0.7923], ["O", 0.4226, 0.9522, 0.6377], ["Y", 0.7163, 0.0906, 0.9004], ["Y", 0.039, 0.8744, 0.8827], ["O", 0.269, 0.9139, 0.9666], ["O", 0.6879, 0.9442, 0.7794], ["O", 0.6594, 0.9017, 0.6173], ["Ga", 0.3699, 0.8407, 0.7494], ["Y", 0.8782, 0.0243, 0.7791], ["O", 0.7925, 0.4804, 0.9536], ["Ga", 0.0739, 0.556, 0.8261], ["Y", 0.3467, 0.2458, 0.5968], ["Ga", 0.8386, 0.2457, 0.5409], ["O", 0.222, 0.5345, 0.8572], ["O", 0.4959, 0.4656, 0.4885], ["O", 0.9581, 0.7858, 0.9476], ["O", 0.1755, 0.9038, 0.6598], ["Ga", 0.4656, 0.0077, 0.5328], ["O", 0.2289, 0.145, 0.8401], ["Ga", 0.8371, 0.6776, 0.8321], ["Y", 0.8718, 0.3191, 0.6291], ["O", 0.0202, 0.0657, 0.8924], ["Ga", 0.8365, 0.7159, 0.7293], ["O", 0.6823, 0.6695, 0.8162], ["O", 0.0809, 0.428, 0.7893], ["O", 0.0079, 0.6123, 0.5499], ["O", 0.9831, 0.4757, 0.6328], ["O", 0.0346, 0.2671, 0.6692], ["Y", 0.9301, 0.4139, 0.9066], ["Y", 0.6002, 0.8359, 0.8273], ["O", 0.1149, 0.6415, 0.7722], ["O", 0.442, 0.5391, 0.918], ["O", 0.9558, 0.3363, 0.5631], ["O", 0.615, 0.069, 0.7014], ["O", 0.649, 0.6463, 0.9882], ["O", 0.5186, 0.307, 0.9445], ["Y", 0.6311, 0.45, 0.9094], ["O", 0.3139, 0.6426, 0.5439], ["Y", 0.7843, 0.6929, 0.5455], ["Ga", 0.3019, 0.4752, 0.9025], ["O", 0.1418, 0.1277, 0.9797], ["O", 0.4729, 0.424, 0.5937], ["Y", 0.3819, 0.921, 0.9149], ["O", 0.1036, 0.6715, 0.4578], ["Ga", 0.7575, 0.4518, 0.7269], ["O", 0.4726, 0.522, 0.6972], ["O", 0.3019, 0.781, 0.4764], ["O", 0.614, 0.0589, 0.5429], ["Y", 0.2631, 0.9561, 0.6008], ["Y", 0.321, 0.4058, 0.7288], ["Ga", 0.0055, 0.6172, 0.6078], ["O", 0.7793, 0.2186, 0.4903], ["O", 0.4408, 0.8609, 0.5605], ["O", 0.5863, 0.6484, 0.4498], ["O", 0.8445, 0.8704, 0.555], ["O", 0.5878, 0.4342, 0.8464], ["O", 0.5294, 0.8203, 0.7142], ["O", 0.2155, 0.251, 0.7559], ["O", 0.0375, 0.0574, 0.7314], ["O", 0.8604, 0.6865, 0.6118], ["Y", 0.7614, 0.7951, 0.9252], ["Y", 0.464, 0.7254, 0.5104], ["O", 0.7216, 0.3477, 0.6818], ["Y", 0.6608, 0.1029, 0.6047], ["O", 0.0834, 0.7184, 0.8431], ["O", 0.6371, 0.1297, 0.9763], ["O", 0.7881, 0.9743, 0.9535], ["O", 0.1186, 0.8962, 0.5539], ["Ga", 0.9737, 0.9638, 0.5644], ["O", 0.2254, 0.4383, 0.9503], ["O", 0.9794, 0.679, 0.7042], ["O", 0.9358, 0.9635, 0.4743], ["O", 0.3255, 0.3241, 0.8834], ["O", 0.3528, 0.001, 0.7411], ["O", 0.7923, 0.5027, 0.5275], ["O", 0.4875, 0.94, 0.4811], ["O", 0.0552, 0.3056, 0.8709], ["O", 0.2483, 0.1254, 0.636], ["O", 0.496, 0.7902, 0.9545], ["O", 0.8211, 0.1886, 0.7463], ["Ga", 0.038, 0.5423, 0.7369], ["O", 0.7757, 0.3251, 0.8864], ["O", 0.4203, 0.2815, 0.6945], ["O", 0.9208, 0.5445, 0.8502], ["O", 0.6689, 0.3973, 0.7694], ["O", 0.8577, 0.3691, 0.4293], ["O", 0.0235, 0.9376, 0.8129], ["O", 0.1173, 0.1226, 0.4535], ["Ga", 0.7376, 0.1783, 0.6999], ["Ga", 0.1157, 0.4041, 0.6538], ["Y", 0.1768, 0.1766, 0.906], ["Y", 0.1532, 0.726, 0.521], ["Y", 0.4162, 0.0882, 0.6851], ["O", 0.2324, 0.8743, 0.8786], ["O", 0.6622, 0.6435, 0.9032], ["O", 0.1586, 0.658, 0.6223], ["O", 0.8063, 0.1428, 0.6502], ["Ga", 0.4715, 0.6831, 0.6905], ["O", 0.7223, 0.2927, 0.5801], ["Y", 0.2849, 0.7353, 0.8354], ["O", 0.3787, 0.4438, 0.7886], ["O", 0.5992, 0.6397, 0.5503], ["Y", 0.5523, 0.5362, 0.7922]]}, "definitions": "The barrier for holes is the channel's valence edge less the insulator's, and that for electrons is the insulator's conduction edge less the channel's. By our own rule, the glass's valence edge passes over one filled level for every 20 anions, which in oxides usually puts it 0.2 to 0.7 eV under the highest, and with nitrogen can put it further. Its conduction edge passes over up to as many empty levels that are spread over fewer than ten atoms.", "run_times": ["r²SCAN and HSE06 on the channel's crystal in our DFT code (8 atoms): 44 s on 16 vCPUs (Intel Xeon).", "melt, quench and vibrations of the glass with PET-MAD, 6 runs (105 atoms): 2,072 to 2,583 s each on 4 vCPUs (AMD EPYC).", "r²SCAN relaxation of the glass in our DFT code, 6 runs (105 atoms): 153 to 570 s each on 16 vCPUs (AMD EPYC, Intel Xeon).", "levels of the glass in our DFT code, once with HSE06 and twice with dielectric-dependent PBE0, 6 runs (105 atoms): 259 to 563 s each on 16 vCPUs (AMD EPYC, Intel Xeon).", "melt and quench of the insulator on the channel with PET-MAD, 10 runs (234 atoms): 1,064 to 2,291 s each on 16 vCPUs (AMD EPYC).", "r²SCAN relaxation of the stack in our DFT code, 10 runs (234 atoms): 254 to 407 s each on 16 vCPUs (AMD EPYC, Intel Xeon)."]}